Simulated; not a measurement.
{"material": "perovskite SrTiO₃ with 1 Sn for Ti in 8 formula units, stress-free", "wanted": "its permittivity, soft modes and gap, as a capacitor's dielectric", "series": ["perovskite SrTiO₃ with 1 M for Ti in 8 formula units, stress-free: M changes", "perovskite SrTiO₃ with n times 1 Sn for Ti, with its cations in a quasi-random order, stress-free: the share changes", "perovskite ATiO₃ with 1 Sn for Ti in 8 formula units, stress-free: A changes"], "method": "Plane-wave PAW DFT in VASP 6.6.1 (a patched build, r10), at 0 K and without spin, in a neutral periodic cell, Sr₈Ti₇SnO₂₄. It has a cutoff of 600 eV, mostly the GW potentials, a correction for Pulay stress, and 8 k-points, moved a quarter of a step off Γ. The learned potential PET-MAD searched for distortions from 34 shaken starts, and PBEsol relaxed its lowest 2 minima and went on from the lowest. Each functional relaxed the atoms and the lattice itself, and went on downhill wherever a vibration at Γ was unstable, alone or with a strain, whose stiffness was taken from the learned potential. So only distortions with this cell's period were tried. Force constants are by central differences: along all 117 directions in PBEsol, and along the soft and polar ones (19 in r²SCAN+rVV10 and 23 in the LDA) in the others, with PBEsol's between the rest. Optical permittivities and Born charges are by perturbation theory, which VASP doesn't have for meta-GGAs. So each permittivity that is labelled r²SCAN+rVV10 has that functional's structure and forces, but PBEsol's optical part and Born charges on that structure. For fields of 1 MV/cm, the atoms are relaxed at fixed strain under the field's forces on their zero-field Born charges, with the symmetry that the field leaves. Gaps are on a finer mesh through Γ. A hybrid's is for the r²SCAN+rVV10 structure, as PBEsol's gap there plus the hybrid's change from it on a coarse mesh. The dielectric-dependent hybrid is PBE0 with its share of exact exchange set to 1 over PBEsol's mean optical permittivity there.", "definitions": "Permittivities are relative and at fixed strain, for one domain with classical ions at 0 K, and have no part from moving walls, hopping defects or carriers. a, b and c are the conventional axes of the ideal perovskite structure, as this cell deforms them. Where it shears them, values along a, b and c are along the three perpendicular directions that lie nearest to them. A mean is a third of the trace. A numerical range is for every force constant being 0.1 eV/Å² stiffer or softer, and a permittivity is given as over a value where a direction that carries a dipole is too flat to resolve. The permittivity between two fields is the change in electric displacement over the change in field, each applied to the relaxed cell. An axis's soft mode is the lowest transverse vibration that gives at least a tenth of the ions' permittivity along it, or else the one that gives most. Where several give about a tenth, a slight change in the forces can change which that is. A negative frequency is an imaginary one. A polar distortion is one that allows a polarisation which the ions on their ideal sites wouldn't, and may be only a dopant's off-centring. Shifts are from the nearest ideal sites, less the anions' mean shift. Their polarisation has no part from the electrons, and includes that of the atoms that move around a dopant or vacancy, which isn't ferroelectricity. Space groups hold within 0.012 Å, and coordinations are Hoppe's effective ones. A cell's framework is the bonds of the cations on Ti's sites, up to 1.3 times each one's mean length. The cell counts as its phase while it keeps most of the ideal framework's bonds, gains few others, and keeps roughly its shape, so it may be tilted, distorted, or rebuilt around a dopant.", "known_errors": ["Against measurements, where the first method is judged by marks that were set beforehand. In these checks alone, a cell with any polar distortion counts as having a 1/ε of 0, since none of the measured crystals is ferroelectric.", "1/ε of titanates and KTaO₃ at room temperature, in r²SCAN+rVV10, PBEsol and the LDA: 5 values are off by a mean 46%, 61% and 32%, or with signs −43%, −61% and −12% (mark 20%). That misses. Scored again afterwards, with each polar cell's own permittivity: 5 values are off by a mean 36%, 42% and 32%, or with signs −33%, −41% and −12%.", "1/ε of rutile, titanates and BaZrO₃ under 50 K, in r²SCAN+rVV10, PBEsol and the LDA: 6 values are off by a mean 32%, 49% and 31%, or with signs −27%, −49% and −2.7% (mark 20%). That misses.", "1/ε between undoped oxides or their axes, in r²SCAN+rVV10, PBEsol and the LDA: 20 changes are off by 23%, 24% and 26% of their mean size (mark 50%); the sign is right in 20, 20 and 20 of 20 (mark 80%). That passes. Scored again afterwards, with each polar cell's own permittivity: 20 changes are off by 24%, 26% and 26% of their mean size; the sign is right in 20, 19 and 20 of 20.", "1/ε with doping or alloying, in rutile, perovskites and MgO, where Al in rutile has only a sign, in r²SCAN+rVV10, PBEsol and the LDA: 7 changes are off by 132%, 122% and 136% of their mean size (mark 50%); the sign is right in 8, 5 and 7 of 10 (mark 80%). That misses. Scored again afterwards, with each polar cell's own permittivity: 7 changes are off by 62%, 72% and 63% of their mean size; the sign is right in 8, 6 and 7 of 10.", "Whether a crystal, alloy or strained film is ferroelectric when cold, in r²SCAN+rVV10, PBEsol and the LDA: it's right in 17, 15 and 17 of 19 (mark 80%). That passes.", "SrTiO₃'s permittivity between ±1 MV/cm at room temperature, from a fit that is probably extrapolated, and which of two directions in rutile a field lowers more, in r²SCAN+rVV10, PBEsol and the LDA: 1 value is off by 39%, 54% and 17%, or with signs 39%, 54% and 17% (mark 30%); the sign is right in 1, 1 and 1 of 1 (mark 100%). That misses.", "Undoped oxides' soft modes at room temperature, in r²SCAN+rVV10, PBEsol and the LDA: 11 values are off by a mean 17%, 27% and 15%, or with signs −14%, −27% and −9% (mark 15%). That misses.", "Undoped oxides' lattice constants at room temperature, in r²SCAN+rVV10, PBEsol and the LDA: 12 values are off by a mean 0.2%, 0.3% and 1.2%, or with signs −0.2%, −0.3% and −1.2% (mark 0.5%). That passes.", "Undoped oxides' optical permittivity, which for the first method is PBEsol's on its structure, in r²SCAN+rVV10, PBEsol and the LDA: 7 values are off by a mean 15%, 16% and 15%, or with signs 15%, 16% and 15% (mark 10%). That misses.", "Undoped oxides' gaps, mostly optical ones, in HSE06, the dielectric-dependent hybrid, r²SCAN+rVV10, PBEsol and the LDA: 18 values are off by a mean 8%, 6%, 29%, 42% and 40%, or with signs −2.6%, 3.0%, −29%, −42% and −40% (mark 10%); 11 changes are off by 38%, 20%, 38%, 48% and 43% of their mean size (mark 50%); the sign is right in 10, 11, 10, 9 and 10 of 11 (mark 80%). That passes.", "Undoped SrTiO₃ is slightly ferroelectric here in r²SCAN+rVV10 and PBEsol, but not in the LDA, so a change that undoes this can raise its permittivity. The real crystal isn't polar even when cold, because of its ions' quantum motion, which is left out here.", "A ferroelectric cell's permittivity is that of one frozen domain. So a dopant or strain that makes it more polar can lower it here, and yet raise it at room temperature, by bringing the Curie point nearer. No such permittivity has a check against measurements.", "A finer k-mesh moved a soft mode's force constant by up to 0.1 eV/Å² in rutile, anatase and SrTiO₃, which is about 3% of a permittivity of 100, and 30% of one of 1,000. Equivalent axes can differ by as much. Four cases were repeated whole on finer meshes, which moved their gaps by under 1%.", "In the first 63 repeats in Quantum ESPRESSO, with other potentials, PBEsol's 1/ε differed by a median 3%. Soft crystals differed more: KTaO₃'s permittivity was about 330 here and 2,500 there, and BaO's 109 and 75.", "A doped cell is one arrangement, and not an average over them. So the arrangement, and the cell's shape, can decide the sign of a change, and of a trend with the share.", "The learned potential slightly favours polar forms. Of the first 135 cells that were searched again from another seed, two ended lower, by 1 and 4 meV per formula unit. "], "doubts": ["Some of these results are doubtful; see the notes after them."], "static_permittivity_along_a_b_c": {"r²SCAN+rVV10": [153, 153, 153], "PBEsol": [117, 117, 117], "LDA": [263, 263, 263]}, "mean_static_permittivity": {"r²SCAN+rVV10": 153, "PBEsol": 117, "LDA": 263}, "principal_static_permittivities": {"r²SCAN+rVV10": [118, 170, 170], "PBEsol": [94.0, 129, 129], "LDA": [244, 244, 302]}, "optical_permittivity_along_a_b_c": {"PBEsol on the r²SCAN+rVV10 structure": [5.8, 5.8, 5.8], "PBEsol": [5.75, 5.75, 5.75], "LDA": [5.9, 5.9, 5.9]}, "along c (the most polarisable axis in PBEsol)": {"static_permittivity's_numerical_range": {"r²SCAN+rVV10": [140, 183], "PBEsol": [108, 135], "LDA": [231, 319]}, "permittivity_between_fields_of_±1_MV_per_cm": {"r²SCAN+rVV10": 205, "PBEsol": 217, "LDA": 182}, "polarisation_gained_in_each_field_uC_per_cm2": {"r²SCAN+rVV10": [7.89, 28.15], "PBEsol": [6.86, 31.38], "LDA": [9.8, 22.34]}, "energy_stored_in_each_field_J_per_cm3": {"r²SCAN+rVV10": [3.38, 5.65], "PBEsol": [3.06, 7.9], "LDA": [3.92, 4.02]}}, "soft_mode_along_a_b_c_per_cm": {"r²SCAN+rVV10": [50, 50, 50], "PBEsol": [127, 127, 127], "LDA": [70, 70, 70]}, "its_share_of_the_ions'_permittivity": {"r²SCAN+rVV10": [0.1, 0.1, 0.1], "PBEsol": [0.18, 0.18, 0.18], "LDA": [0.33, 0.33, 0.33]}, "the_cell's_lowest_and_highest_optical_vibration_per_cm": {"PBEsol": [52, 809]}, "gap_eV": {"r²SCAN+rVV10": 2.54, "PBEsol": 2.22, "LDA": 2.08, "HSE06": 3.67, "dielectric-dependent hybrid": 3.7}, "dielectric-dependent_hybrid's_share_of_exact_exchange": 0.172, "space_group": {"r²SCAN+rVV10": "R3, with a polar distortion", "PBEsol": "R3, with a polar distortion", "LDA": "R3, with a polar distortion"}, "a_b_c_A": {"r²SCAN+rVV10": [3.917, 3.917, 3.917], "PBEsol": [3.913, 3.913, 3.913], "LDA": [3.874, 3.874, 3.874]}, "angles_deg": {"r²SCAN+rVV10": [90.1, 89.9, 89.9], "PBEsol": [90.1, 89.9, 89.9], "LDA": [90.2, 89.8, 89.8]}, "volume_per_formula_unit_A3": {"r²SCAN+rVV10": 60.08, "PBEsol": 59.91, "LDA": 58.12}, "mean_polar_shift_of_Ti_along_a_b_c_A": {"r²SCAN+rVV10": [-0.047, 0.047, 0.047], "PBEsol": [-0.057, 0.057, 0.057], "LDA": [-0.028, 0.028, 0.028]}, "polarisation_of_the_ions'_shifts_by_formal_charges_uC_per_cm2": {"r²SCAN+rVV10": 10.9, "PBEsol": 13.8, "LDA": 6.9}, "mean_angle_at_the_anions_that_join_octahedra_deg": {"r²SCAN+rVV10": 169.5, "PBEsol": 167.7, "LDA": 167.9}, "what_explains_them_in_r²SCAN+rVV10": {"by_element": {"Sr": {"mean_bond_A": 2.733, "shortest_bond_A": 2.564, "coordination": 11.1, "largest_shift_A": 0.08, "mean_PBEsol_born_charge_along_a_b_c_e": [2.55, 2.55, 2.55]}, "Ti": {"mean_bond_A": 1.95, "shortest_bond_A": 1.897, "coordination": 5.8, "largest_shift_A": 0.09, "mean_PBEsol_born_charge_along_a_b_c_e": [6.77, 6.77, 6.77]}, "Sn": {"mean_bond_A": 2.028, "shortest_bond_A": 2.023, "coordination": 6.0, "largest_shift_A": 0.02, "mean_PBEsol_born_charge_along_a_b_c_e": [5.09, 5.09, 5.09]}, "O": {"largest_shift_A": 0.26, "mean_PBEsol_born_charge_along_a_b_c_e": [-3.04, -3.04, -3.04]}}, "framework's_bonds": {"ideal": 48, "lost": 0, "new": 0}, "valence_edge": {"over_the_mean_potential_at_the_oxygen_cores_eV": 122.11, "elements'_shares": {"O": 0.98}}, "conduction_edge": {"over_the_mean_potential_at_the_oxygen_cores_eV": 124.66, "elements'_shares": {"Ti": 0.93}}}, "changes": {"from": "perovskite SrTiO₃, stress-free", "1000 over the mean static permittivity": {"r²SCAN+rVV10": 5.0, "PBEsol": 5.4, "LDA": 2.3, "methods_agree_on_the_sign": "yes"}, "the permittivity between fields of ±1 MV/cm along the most polarisable axis": {"r²SCAN+rVV10": -34.0, "PBEsol": -50.0, "LDA": -13.0, "methods_agree_on_the_sign": "yes"}, "the gap, in eV": {"r²SCAN+rVV10": 0.16, "PBEsol": 0.1, "LDA": 0.1, "HSE06": 0.18, "dielectric-dependent hybrid": 0.28, "methods_agree_on_the_sign": "yes"}}, "r²SCAN+rVV10_structure": {"cell_A": [[7.833, 0.006, 0.006], [0.006, 7.833, -0.006], [0.006, -0.006, 7.833]], "fractional_positions": {"Sr": "0.9943 0.9969 0.0053; 0.9919 0.9984 0.5002; 0.9969 0.5031 0.0031; 0.9947 0.5057 0.4969; 0.5016 0.0002 0.0081; 0.4990 0.0010 0.5010; 0.5031 0.5053 0.0057; 0.4998 0.5081 0.4984", "Ti": "0.2442 0.2557 0.2499; 0.2468 0.7560 0.2549; 0.2443 0.7499 0.7558; 0.7451 0.2532 0.2560; 0.7501 0.2558 0.7557; 0.7472 0.7528 0.2528; 0.7440 0.7549 0.7532", "Sn": "0.2506 0.2494 0.7494", "O": "0.2751 0.2708 0.0056; 0.0018 0.2555 0.2276; 0.2453 0.9966 0.2272; 0.2299 0.2239 0.4921; 0.9944 0.2249 0.7708; 0.2761 0.9921 0.7701; 0.2445 0.7276 0.9982; 0.0012 0.7420 0.2548; 0.2575 0.4982 0.2694; 0.2587 0.7691 0.4966; 0.0018 0.7694 0.7425; 0.2292 0.5056 0.7249; 0.7306 0.2425 0.9982; 0.5034 0.2413 0.2691; 0.7584 0.9977 0.2546; 0.7728 0.2547 0.4966; 0.5079 0.2701 0.7239; 0.7309 0.9966 0.7413; 0.7580 0.7548 0.9988; 0.5023 0.7546 0.2416; 0.7452 0.4988 0.2420; 0.7454 0.7416 0.4977; 0.5034 0.7272 0.7547; 0.7724 0.4982 0.7555"}}, "notes_on_the_results": {"doubts": ["In r²SCAN+rVV10, PBEsol and the LDA a field of 1 MV/cm seems to switch the cell to another polarisation or form, which may even lie slightly lower, so the permittivity between the fields includes that jump, and may not be reversible.", "In r²SCAN+rVV10, PBEsol and the LDA the cell is polar, so its permittivity may be a frozen ferroelectric's, and far from that at room temperature."]}, "run_times": ["a search with the learned potential PET-MAD, 3 runs (20 to 40 atoms): 63 to 319 s each on 16 vCPUs (AMD EPYC, Intel Xeon).", "PBEsol relaxation in VASP, 4 runs (40 atoms): 444 to 1,321 s each on 32 vCPUs (AMD EPYC).", "PBEsol forces on displaced atoms in VASP, 5 runs (40 atoms): 1,256 to 1,790 s each on 32 vCPUs (AMD EPYC, Intel Xeon).", "r²SCAN+rVV10 relaxation in VASP (40 atoms): 1,380 s on 32 vCPUs (AMD EPYC).", "PBEsol permittivity and Born charges by perturbation theory in VASP, 2 runs (40 atoms): 2,729 to 4,535 s each on 32 vCPUs (AMD EPYC, Intel Xeon).", "r²SCAN+rVV10 forces on displaced atoms in VASP, 3 runs (40 atoms): 1,059 to 1,636 s each on 32 vCPUs (AMD EPYC, Intel Xeon).", "r²SCAN+rVV10 relaxation under constant forces in VASP, 5 runs (40 atoms): 529 to 1,839 s each on 32 vCPUs (AMD EPYC, Intel Xeon).", "r²SCAN+rVV10 levels on a fine mesh in VASP (40 atoms): 970 s on 32 vCPUs (AMD EPYC).", "PBEsol relaxation under constant forces in VASP, 3 runs (40 atoms): 439 to 1,269 s each on 32 vCPUs (AMD EPYC, Intel Xeon).", "PBEsol levels on a fine mesh in VASP, 2 runs (40 atoms): 577 to 652 s each on 32 vCPUs (AMD EPYC).", "LDA relaxation in VASP (40 atoms): 537 s on 32 vCPUs (AMD EPYC).", "LDA forces on displaced atoms in VASP, 2 runs (40 atoms): 573 to 1,707 s each on 32 vCPUs (AMD EPYC).", "LDA permittivity and Born charges by perturbation theory in VASP (40 atoms): 2,555 s on 32 vCPUs (AMD EPYC).", "LDA relaxation under constant forces in VASP, 2 runs (40 atoms): 625 to 1,110 s each on 32 vCPUs (AMD EPYC).", "LDA levels on a fine mesh in VASP (40 atoms): 1,069 s on 32 vCPUs (AMD EPYC).", "HSE06 single point in VASP, 3 runs (20 to 40 atoms): 371 to 826 s each on 32 vCPUs (AMD EPYC, Intel Xeon).", "dielectric-dependent hybrid single point in VASP (40 atoms): 1,211 s on 32 vCPUs (AMD EPYC).", "PBEsol relaxation in VASP, 4 runs (20 atoms): 125 to 316 s each on 16 vCPUs (AMD EPYC, Intel Xeon).", "PBEsol forces on displaced atoms in VASP, 4 runs (20 atoms): 845 to 1,289 s each on 16 vCPUs (AMD EPYC).", "r²SCAN+rVV10 relaxation in VASP, 3 runs (20 atoms): 293 to 1,237 s each on 16 vCPUs (AMD EPYC).", "PBEsol permittivity and Born charges by perturbation theory in VASP, 2 runs (20 atoms): 1,308 to 2,349 s each on 16 vCPUs (AMD EPYC).", "r²SCAN+rVV10 forces on displaced atoms in VASP, 6 runs (20 atoms): 593 to 982 s each on 16 vCPUs (AMD EPYC).", "LDA relaxation in VASP, 2 runs (20 atoms): 261 to 856 s each on 16 vCPUs (AMD EPYC).", "LDA forces on displaced atoms in VASP, 4 runs (20 atoms): 135 to 669 s each on 16 vCPUs (AMD EPYC).", "PBEsol levels on a fine mesh in VASP, 2 runs (20 atoms): 176 to 277 s each on 16 vCPUs (AMD EPYC)."]}